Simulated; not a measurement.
{"formula": "Ag2MnAsS4", "space_group": "I-4", "property": "Bader charges", "method": {"name": "r²SCAN, with Bader's analysis of the density", "program": "our DFT code", "known_error": "In our tests on over 100 crystals, our DFT code's and VASP's mean charges of an element differed by 0.01 e in the median, and by about 0.3 e at most, in perchlorates, where our DFT code's match a calculation with all the electrons."}, "notes": ["A Bader charge is not an oxidation state: in a salt it's usually smaller, and in an alloy it also counts how the atoms share the space.", "Our own script averages the atoms' charges, and gives any maximum of the density on a bond between two like atoms of a non-metal or metalloid to those atoms.", "Electrons between the atoms, as in an electride, count as an atom's unless the density has a maximum there.", "The remaining notes are on the crystal's structure and ground state.", "r²SCAN can give a metal moments that are too large, or that the real one lacks, and can choose the wrong order."], "caution": "The crystal's structure or ground state is in some doubt; see the notes after the results.", "structure": {"cell": {"a": 5.769, "c": 10.862}, "sites": [["Ag", "2a", 0, 0, 0], ["Ag", "2c", 0, 0.5, 0.25], ["Mn", "2b", 0, 0, 0.5], ["As", "2d", 0, 0.5, 0.75], ["S", "8g", 0.2209, 0.2527, 0.625]], "relaxed_in": "r²SCAN", "starting_structure": "a calculated one from the Alexandria database"}, "values": {"mean_charges_e": {"Ag": 0.45, "Mn": 1.2, "As": 0.95, "S": -0.77}, "mean_basin_volumes_Å3": {"Ag": 22.1, "Mn": 13.7, "As": 17.7, "S": 26.3}}, "ground_state": {"method": "r²SCAN", "program": "our DFT code", "energy_above_hull_meV_per_atom": 89, "magnetic_order": "ferromagnetic"}, "notes_on_the_results": {"notes": ["The remaining notes are on the crystal's structure and ground state.", "The Mn ions lie on a symmetry axis and, by a rough count from the net moment, may have their d level partly filled, and no run started from a Jahn–Teller distortion that alternates from ion to ion. So r²SCAN could have missed a gap that needs such a distortion, or an order of the orbitals or charges.", "The ground state's bands, in r²SCAN, touch or overlap only slightly, and that functional can close a real gap."]}, "run_times": {"this_property": ["Our DFT code, r²SCAN single point with Bader charges (8 atoms, 1,024 k-points, spin-polarised): 53 s on 16 vCPUs (AMD EPYC)."]}}